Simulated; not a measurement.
{"formula": "Cs2TlPbBr6", "space_group": "P2_1/c", "property": "orbital make-up of the electronic states", "method": {"name": "r²SCAN+rVV10, with Löwdin's projections of the states", "program": "our DFT code", "known_error": "In our tests on 61 crystals, our DFT code and VASP agreed within 0.05 eV on a centre and 1 point on a share nine times in ten, but another choice of orbitals often changes a share by 10 to 60% of itself, and typically moves a centre by 0.1 eV, or by 0.3 for an early metal's d and 0.7 for a metal's p."}, "notes": ["Our DFT code projects the states on free atoms' orbitals, made orthogonal by Löwdin's method, and our own script averages over energy, so counts and shares are approximate.", "A shell's centre is the mean energy of the middle 80% of its filled states, over all its element's atoms, and its marks are the means around their 10% and 90% points. Its count includes its share of the bonds, so a formally empty shell has one too.", "Energies are from the Fermi level, and states are counted down to −17 eV. A shell may have gaps between its marks, so its centre is a mean and needn't be a level. Weight in a distant band can pull a mark far out, and the centre too.", "Densities of states are of both spins, and are converged to about 5%, except beside narrow peaks and in dips. Those at the Fermi level are averaged over about 0.1 eV, so beside a steep edge they take in its tail.", "The empty d shell of Cs isn't projected on, though those of Ca, Sr and Ba are. So the other atoms' figures take in part of that weight, and can read up to about a fifth higher than they would beside one of those three.", "The rest of the states lies in shells that aren't named, such as most elements' outer s, or in no orbital, as between the atoms. Most metals' empty p shells aren't projected on, so their neighbours' counts and shares take in part of that weight.", "These states are calculated without spin–orbit coupling, which would split Br 4p, Cs 5p, Pb 6p and Tl 6p."], "caution": "The crystal's structure or ground state is in some doubt; see the notes after the results.", "values": {"filled_shells": {"Cs 5p": {"electrons_per_atom": 6.0, "centre_eV": -7.72, "lower_mark_eV": -7.8, "upper_mark_eV": -7.7}, "Tl 6s": {"electrons_per_atom": 1.6, "centre_eV": -4.63, "lower_mark_eV": -7.1, "upper_mark_eV": -0.1}, "Tl 6p": {"electrons_per_atom": 1.2, "centre_eV": null, "lower_mark_eV": null, "upper_mark_eV": -2.2}, "Pb 6s": {"electrons_per_atom": 1.9, "centre_eV": -7.14, "lower_mark_eV": -9.1, "upper_mark_eV": -1.2}, "Pb 6p": {"electrons_per_atom": 1.5, "centre_eV": null, "lower_mark_eV": null, "upper_mark_eV": -1.9}, "Br 4p": {"electrons_per_atom": 5.5, "centre_eV": -2.22, "lower_mark_eV": -3.8, "upper_mark_eV": -1.5}}, "states_at_the_fermi_level_per_eV_per_atom": 0.28, "mean_states_per_eV_per_atom_in_ranges_from_the_fermi_level": {"−1.5 to 0 eV": 0.2, "−0.3 to 0 eV": 0.28, "0 to 0.3 eV": 0.23, "0 to 1.5 eV": 0.067}, "shares_at_the_fermi_level_percent": {"Br 4p": 54, "Tl 6s": 32, "Pb 6p": 6, "Pb 6s": 3, "Tl 6p": 1, "the rest": 3}, "states_at_the_fermi_level_per_eV_per_atom_of_its_element": {"Tl 6s": 0.91, "Tl 6p": 0.026, "Pb 6s": 0.097, "Pb 6p": 0.17, "Br 4p": 0.26}}, "structure": {"cell": {"a": 7.983, "b": 8.291, "c": 14.079, "beta": 124.4}, "sites": [["Cs", "4e", 0.2325, 0.0565, 0.7501], ["Tl", "2a", 0, 0, 0], ["Pb", "2d", 0.5, 0, 0.5], ["Br", "4e", 0.1723, 0.2028, 0.4709], ["Br", "4e", 0.2712, 0.7048, 0.472], ["Br", "4e", 0.3031, 0.0008, 0.2503]], "relaxed_in": "r²SCAN+rVV10", "starting_structure": "a calculated one from the Alexandria database"}, "ground_state": {"method": "r²SCAN+rVV10", "program": "our DFT code", "energy_above_hull_meV_per_atom": 41, "magnetic_order": "none"}, "notes_on_the_results": {"notes": ["Part of Tl 6p lies far down, among the s bands, which pull its lower mark down to −14.6 eV, and can pull its centre too, which comes out at −5.98 eV, so neither is given as a value.", "Part of Pb 6p lies far down, among the s bands, which pull its lower mark down to −14.6 eV, and can pull its centre too, which comes out at −4.79 eV, so neither is given as a value.", "Within 1.5 eV of the Fermi level the density of states, per eV and atom and averaged over about 0.1 eV, is highest (0.51) at the lower end of that range. Within 1.5 eV of the Fermi level it is lowest (0.000) at the upper end of that range.", "The remaining notes are on the crystal's structure and ground state.", "In our runs, under 1% of the halogen-rich crystals that began from a measured structure were metals without moments. So the real crystal may distort, split its valences or take moments, and have a gap, though HSE06 seldom opened one in such a metal's own structure."]}, "run_times": {"this_property": ["Our DFT code, r²SCAN+rVV10 single point with density of states (20 atoms, 75 k-points, 432-point k-mesh for the density of states): 3.2 min on 16 vCPUs (Intel Xeon)."]}}